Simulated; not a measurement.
{"fragment": "Cl", "formula": "Cl", "covered_by": "CH3*, 4 in the cell, or 3.5 a nm²", "face": "NiSi₂(111)", "about": "Part of a network of reactions for the thermal atomic layer deposition of NiSi2 on itself. The slab was cut from the crystal at rev-vdW-DF2's lattice (a = 5.437 Å), and is 10.9 Å thick, with its lowest 50% of atoms held and Si outermost. In rev-vdW-DF2 it had the lowest surface energy of 18 endings of 9 low-index faces that aren't polar, each in its smallest cell, at chemical potentials midway between those of the film's equilibria with its two neighbouring solids. In rev-vdW-DF2's tests of this slab with Cl, CO and an adatom, a finer k-mesh than the energies' moved an energy of adsorption by up to 0.02 eV (2.5%), a wider cell (where the site was the same) by 0.009 eV (1.1%), and more held layers by 0.01 eV (1.2%), where the percentages are of those energies' mean size.", "method": "Plane-wave PAW DFT in our DFT code. rev-vdW-DF2 made the structures and vibrations, from starts that learned potentials proposed, and r²SCAN+rVV10, optB88-vdW and RPBE are single points on those structures. optB88-vdW is close kin to rev-vdW-DF2, so their agreement shows little. RPBE has no dispersion, so it binds large fragments too weakly, to the slab and to each other. A star marks what is adsorbed. Energies are electronic, with no zero-point energy unless they say so. PET-MAD ran with D3 dispersion. The slab is Ni36Si72, with its lowest 54 atoms held, in a cell of 1.15 nm² by 27.5 Å, with a dipole correction. Its k-mesh is 2×2 shifted for structures and 3×3 shifted for energies, which are extrapolated from a Gaussian smearing of 0.2 eV. Each energy had a search for lower electronic states. rev-vdW-DF2's also tested for a magnet, and the other methods have spin only where it found one. In a bond or a structure the slab's atoms are marked (s) and the layer's (l), and z is from the slab's highest atom under the layer alone. Atoms count as bonded within 1.22 times the sum of their covalent radii plus 0.1 Å, and hollows of different stacking aren't told apart. Wavenumbers are with the slab held still, so by the reduced mass the stretch of a bond to one of its atoms is too low, by up to about half where that atom is much the lighter. The layer is held still too, so the stretch of a heavy atom's bond to one of its light atoms can be several times too low. The layer's copies are spectators, and whatever the equation names is added to them. Every structure has that same count, which stay whole on the slab but are arranged anew, and its energy is taken against the layer alone, as its own search arranged it, which needn't be the lowest way. What is added can squeeze the spectators into the rest of a small cell, which can cost more than on a wide face at this coverage. Only a metal atom that is added, bare or in a complex, may bond to spectators, and not if one of its ligands is their like. Any other bond to one counts as another species, and so as another step. Whether such a layer would form, or last at a process's temperature, isn't tested here.", "the_layer_alone_in_rev-vdW-DF2": {"copies_by_their_bonds": {"C to 1 Si": 4}}, "known_errors": ["Against 9 binding energies of H, O and small molecules on Ru, Rh and Ir, derived from measurements, the mean absolute error was 0.33 eV (29% of the mean size) in rev-vdW-DF2, 0.49 (43%) in r²SCAN+rVV10, 0.33 (29%) in optB88-vdW and 0.29 (25%) in RPBE. In rev-vdW-DF2, all of them were too strong. RPBE's error is mostly that of NH₃ and two alkanes, which it binds too weakly or not at all. In rev-vdW-DF2, 7 differences between them of over 0.2 eV (0.61 on average) were 25% off, and 100% had the right sign. So rev-vdW-DF2 missed our pass mark (0.2 eV and 25%, with differences under 50% off and 85% right in sign). Trends between faces are barely tested. No measured case had a halogen, a precursor or a large ligand, or was on Mo or a compound.", "That check is of clean faces. Among spectators only two values were checked, water's binding among O on Ru and CO's barrier to burning among O on Rh (with 0.44 of a layer, against the measured 0.5), and the mean absolute error was 0.18 eV (20% of the mean size) in rev-vdW-DF2, 0.33 (37%) in r²SCAN+rVV10, 0.18 (21%) in optB88-vdW and 0.27 (30%) in RPBE. These are too few for a pass.", "A lower arrangement may exist. A fragment that is no step's reactant has seldom had such a start.", "Of 161 random states and tops on covered faces, a search twice as long from another seed found one lower by over 0.1 eV for 29 (18%), by 1.12 eV at most, and only a higher one for 25. It found one for 1 of the 2 that had none.", "In 14 random cases with no spin in the narrower cells, VASP's r²SCAN+rVV10 gave the saddles' heights over their two ends within 0.008 eV of this program's on average (1.0% of their mean size), and 0.04 eV at worst."], "search": "The learned potential PET-MAD relaxed 65 starts, and then 32 changes to the lowest. Another learned potential relaxed the lowest again. DFT relaxed 4 of the proposed structures.", "reaction": "Cl(g) → Cl*", "its_energy_eV": {"covered": {"rev-vdW-DF2": -3.54, "r²SCAN+rVV10": -3.6, "optB88-vdW": -3.56, "RPBE": -3.12, "range": "0.48 eV, 14% of their mean size (0.06 eV without RPBE)", "signs": "agree"}, "clean": {"rev-vdW-DF2": -3.57, "r²SCAN+rVV10": -3.67, "optB88-vdW": -3.57, "RPBE": -3.21}}, "rise_from_the_clean_face_eV": {"rev-vdW-DF2": 0.03, "r²SCAN+rVV10": 0.07, "optB88-vdW": 0.01, "RPBE": 0.09, "range": "0.08 eV, of values near zero (0.06 eV without RPBE)", "signs": "too near zero to tell"}, "in_rev-vdW-DF2": {"bonded": "Cl to 1 Si", "bonded_on_the_clean_face": "Cl to 1 Si", "bonds_to_the_slab_Å": {"Cl1–Si(s)": [2.13]}, "bader_charge_e": -0.73, "work_function_eV": {"the_layer_alone": 4.28, "with_it": 4.52}, "to_the_nearest_spectators_Å": ["Cl1–H(l) 2.89", "Cl1–H(l) 2.94", "Cl1–H(l) 3.05"], "structure_Å": "Cl1 0.00 0.00 2.14; Si(s) 0.04 -0.02 0.01; H(l) 1.00 2.71 2.22; H(l) -1.92 -2.23 2.23; H(l) 2.97 -0.66 2.24"}, "run_times": ["a search for a fragment's layers with the learned potential PET-MAD (180 atoms): 7,710 s on 16 vCPUs (AMD EPYC).", "anneals by molecular dynamics, and relaxations with a learned potential, and not DFT (124 atoms): 94 s on one shared H100.", "relaxations with a learned potential, and not DFT, 2 runs (124 to 125 atoms): 1 s each on one shared H100.", "rev-vdW-DF2 relaxation of a slab in our DFT code, 8 runs (124 to 125 atoms): 63 to 215 s each on 16 vCPUs (AMD EPYC, Intel Xeon).", "rev-vdW-DF2 single point on a slab in our DFT code, with a search for lower electronic states, 3 runs (124 to 125 atoms): 67 to 986 s each on 16 vCPUs (AMD EPYC, Intel Xeon).", "a search for a fragment's poses with the learned potential PET-MAD (109 atoms): 105 s on 16 vCPUs (AMD EPYC).", "a search for a fragment's poses among spectators with the learned potential PET-MAD (125 atoms): 256 s on 16 vCPUs (AMD EPYC).", "r²SCAN+rVV10 single point on a slab in our DFT code, with a search for lower electronic states, 2 runs (124 to 125 atoms): 178 to 214 s each on 16 vCPUs (AMD EPYC).", "optB88-vdW single point on a slab in our DFT code, with a search for lower electronic states, 2 runs (124 to 125 atoms): 69 to 217 s each on 16 vCPUs (AMD EPYC, Intel Xeon).", "RPBE single point on a slab in our DFT code, with a search for lower electronic states, 2 runs (124 to 125 atoms): 87 to 155 s each on 16 vCPUs (AMD EPYC, Intel Xeon).", "rev-vdW-DF2 force constants of an adsorbate by finite differences in our DFT code (125 atoms): 325 s on 16 vCPUs (Intel Xeon)."]}